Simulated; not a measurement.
{"compound": "Ti(C7H10FSi)Cl3", "formula": "C7H10Cl3FSiTi", "g_per_mol": 295.5, "ligands_with_charges_guessed_from_their_bond_lengths": {"C7H10FSi": "C[Si](C)(F)[c-]1cccc1, bound by 5 C", "Cl": "[Cl-], bound by 1 Cl"}, "crystal": "The start is a measured structure (at 150 K, Erben et al., 2007, doi:10.1021/om070098r; COD 4073133). As it's used here, it's in P-1 and is made of molecules, with 4 C7H10Cl3FSiTi in a primitive cell.", "method": "Plane-wave PAW DFT in VASP 6.6.1, at 520 eV, without spin–orbit coupling. rev-vdW-DF2 relaxed the crystal, with its cell and in its starting symmetry unless a mode at Γ proved clearly unstable, and the free molecule. r²SCAN-D4, r²SCAN+rVV10 and, in all but the dearest crystals, PBE0-D4 are single points on those structures. The compound is taken to stay this crystal and to evaporate whole: melting, other crystal forms, the loss of a ligand and decomposition weren't calculated, so a value doesn't show that it can be sublimed. Each molecule is in a cube that keeps it over 9 Å from its images, with a dipole correction. The crystal's k-mesh is 3×2×1 for its energies, in a primitive cell of 6.4×12.6×14.9 Å. PBE0's exact exchange is cut off at 7 Å in both phases. No larger or smaller molecule was tried in the vapour. Its vibrations weren't calculated, so it has no vapour pressure, and the crystal's stability is untested.", "known_errors": ["In a check against measurements, rev-vdW-DF2 met our marks for enthalpies and temperatures, but missed our mark for changes between like compounds. They're mostly halides, carbonyls, cyclopentadienyls and β-diketonates, with no amide or alkoxide. Some vibrations, single points and gases' shapes were redone after its first scores.", "On 69 measured crystals the enthalpy's mean error was 13% in rev-vdW-DF2, 13% in r²SCAN-D4, 19% in r²SCAN+rVV10 and 11% in PBE0-D4, with biases of +8%, +3%, +17% and +3%. Part of that is the measurements', as two of one compound differ by 13% on average, in the 39 that have several. In rev-vdW-DF2 the change between 92 like pairs was off by 14 kJ/mol (81% of its mean size), with the right sign in 40 of the 53 changes of 10 kJ/mol or more.", "On 29, the kelvins at which a measured pressure is reached were off by 8%, 12%, 8% and 12%, in that order of methods, and the pressures by a mean 1.0, 1.6, 1.0 and 1.7 powers of ten. For the 16 metal-organics, hypothetical packings included, log10 of the calculated pressure over the measured one averaged +1.2, +1.9, +0.1 and +2.4, and 9 M(acac)3's entropies of sublimation were 12 to 20% too high, which r²SCAN+rVV10's high enthalpies offset.", "Hypothetical packings were off by 24% in 25 enthalpies and 15% in 6 temperatures, in rev-vdW-DF2. The worst temperature, ZrBr4's, was off by -44%.", "A second DFT program, our DFT code, repeated 44 early crystals' static energies on the same structures. It differed by a mean 1.5% in r²SCAN+rVV10, but was always lower in rev-vdW-DF2: by 4 to 7% for compounds with carbon, and by up to 18% for halides.", "In small crystals, 680 eV (six tested) or finer grids (five) moved the static energies by 0.6% at most. Another 3 Å on the least vacuum and the mesh's least repeat (eleven) moved them by up to 0.3%, or 2% in SbI3. A larger cell for the vibrations moved six crystals' entropies by up to 1.6%, and their lowest optical modes by up to 7%, but in 39 whose first cell had forces of over 0.04 eV/Å it moved the entropy by up to 6%, and in 17 of those a low mode by 10 to 58%. ", "For a random 30 early molecules of over 35 atoms, a longer search of the gas's shapes, from another seed, gained at most 0.6 kJ/mol (0.3% of the static energy). "], "spin": {"net_unpaired_electrons": "0", "about": "No other spin of the crystal's own molecule was calculated."}, "sublimation": [{"change": "Ti(C7H10FSi)Cl3, crystal → Ti(C7H10FSi)Cl3, gas", "static_energy_kJ_per_mol": {"rev-vdW-DF2": 108.0, "r²SCAN-D4": 95.7, "r²SCAN+rVV10": 110.9, "PBE0-D4": 98.6, "range": "15.2 kJ/mol, 15% of their mean size"}, "enthalpy_at_298_K_kJ_per_mol_guessed_as_2RT_less": {"rev-vdW-DF2": 103.0, "r²SCAN-D4": 90.8, "r²SCAN+rVV10": 106.0, "PBE0-D4": 93.6, "range": "15.2 kJ/mol, 15% of their mean size"}}], "parts_of_the_first_static_energy_kJ_per_mol": {"parting_the_rigid_molecules_in_rev-vdW-DF2": 118.6, "their_relaxing_in_the_gas_in_rev-vdW-DF2": -10.6, "the_D4_term_of_r²SCAN-D4": 52.8, "the_D4_term_of_PBE0-D4": 94.2}, "in_rev-vdW-DF2": {"mean_bonds_Å": {"measured": {"Ti–Cl": 2.228, "Ti–C": 2.337}, "relaxed_crystal": {"Ti–Cl": 2.238, "Ti–C": 2.355}, "gas": {"Ti–Cl": 2.228, "Ti–C": 2.368}}, "crystal": {"density_g_per_cm3": 1.699, "short_contacts_between_molecules_Å": {"Cl···H": 2.75, "F···H": 2.43, "Cl···Cl": 3.43, "Ti···Cl": 4.28}, "space_group": "P-1", "hall_symbol": "-P 1", "cell_Å_and_degrees": [6.421, 12.597, 14.867, 96.427, 91.885, 104.429], "fractional_sites": "Ti 0.7359 0.1220 0.2064; Ti 0.5886 0.6600 0.1410; Cl 0.8271 0.0177 0.0894; Cl 0.8848 0.0704 0.3275; Cl 0.9433 0.2894 0.1920; Cl 0.4982 0.7820 0.2440; Cl 0.4181 0.6796 0.0126; Cl 0.3948 0.4971 0.1732; Si 0.4936 0.2454 0.3989; Si 0.9355 0.6661 0.3415; F 0.7518 0.3074 0.4134; F 0.6870 0.6183 0.3693; C 0.4308 0.1463 0.4842; C 0.3463 0.3549 0.4049; C 0.3772 0.0170 0.1680; C 0.4068 0.1162 0.1271; C 0.4020 0.0464 0.2631; C 0.4476 0.2059 0.1971; C 0.4493 0.1643 0.2828; C 0.0361 0.8091 0.4004; C 0.0890 0.5673 0.3718; C 0.9165 0.7363 0.0755; C 0.8770 0.6192 0.0597; C 0.9437 0.7680 0.1704; C 0.8824 0.5795 0.1450; C 0.9200 0.6709 0.2153; H 0.2631 0.0958 0.4728; H 0.4507 0.1904 0.5535; H 0.5387 0.0905 0.4793; H 0.1713 0.3191 0.3923; H 0.4000 0.4114 0.3539; H 0.3757 0.4036 0.4725; H 0.3494 0.9340 0.1321; H 0.4055 0.1216 0.0546; H 0.3954 0.9893 0.3133; H 0.4794 0.2926 0.1871; H 0.2026 0.8441 0.3829; H 0.0382 0.8088 0.4745; H 0.9361 0.8635 0.3812; H 0.2571 0.5925 0.3528; H 0.0156 0.4834 0.3377; H 0.0911 0.5643 0.4457; H 0.9192 0.7910 0.0234; H 0.8413 0.5691 0.9937; H 0.9687 0.8521 0.2040; H 0.8547 0.4930 0.1554"}, "gas": {"Ti(C7H10FSi)Cl3": {"search": "The learned potential OrbMol-v2 relaxed 24 shaken starts, with any groups turned, and no other isomer tried. DFT relaxed the shape that it has in the crystal's start, and the potential's lowest. The second ended lower, by 5.9 kJ/mol. One ring was then turned halfway to its next atom and it was relaxed again, which gained under 0.3 kJ/mol, if anything.", "ligand_atoms_at_bonding_distance": "Ti has 5 C and 3 Cl", "dipole_D": 2.38, "structure_Å": "Ti -0.763 0.337 -0.741; Cl 0.604 -0.059 -2.453; Cl -2.542 1.269 -1.698; Cl -1.469 -1.696 -0.143; Si 1.763 -0.974 1.657; F 3.032 -0.278 2.413; C 2.447 -1.956 0.233; C 0.834 -1.996 2.904; C -1.024 2.008 0.930; C 0.019 2.429 0.058; C -0.602 0.820 1.567; C 1.081 1.500 0.173; C 0.709 0.475 1.097; H 1.644 -2.486 -0.302; H 3.168 -2.701 0.602; H 2.964 -1.310 -0.493; H 1.473 -2.808 3.284; H -0.060 -2.450 2.450; H 0.517 -1.387 3.765; H -1.993 2.489 1.042; H -0.019 3.284 -0.614; H -1.197 0.229 2.260; H 2.012 1.536 -0.388"}}}, "run_times": ["r²SCAN single point on a molecule, to choose its spin, in VASP (23 atoms): 60 s on 16 vCPUs (AMD EPYC).", "rev-vdW-DF2 relaxation of a crystal and its cell in VASP (92 atoms): 1,827 s on 16 vCPUs (AMD EPYC).", "single points on a crystal, up to r²SCAN+rVV10, in VASP (92 atoms): 818 s on 16 vCPUs (AMD EPYC).", "single points on a crystal, up to PBE0, in VASP (92 atoms): 3,896 s on 16 vCPUs (AMD EPYC).", "rev-vdW-DF2 single point on a molecule in its crystal's shape, in VASP, 2 runs (23 atoms): 130 to 135 s each on 16 vCPUs (AMD EPYC).", "a search of a molecule's shapes, with the learned potential OrbMol-v2 (23 atoms): 51 s on 8 vCPUs (AMD EPYC).", "rev-vdW-DF2 relaxation of a molecule in VASP, 3 runs (23 atoms): 566 to 1,548 s each on 16 vCPUs (AMD EPYC).", "single points on a molecule, up to r²SCAN+rVV10, in VASP (23 atoms): 259 s on 16 vCPUs (AMD EPYC).", "single points on a molecule, up to PBE0, in VASP (23 atoms): 140 s on 16 vCPUs (AMD EPYC)."]}